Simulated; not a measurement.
{"guest": "Nb", "face": "Al₃Ti(110)", "about": "Nb in place of Ti, from the face inwards. That bears on whether it gathers at the face of a growing film of Al3Ti, or is buried in it. The face was cut from the crystal with a = 3.83, c = 8.61 Å, with Al outermost.", "method": "Plane-wave PAW DFT in VASP 6.6.1, with its usual datasets at 450 eV. rev-vdW-DF2 made the structures, from the proposals of the learned potential PET-MAD. RPBE, BEEF-vdW and r²SCAN+rVV10 are single points on those, with all lengths scaled to each one's own lattice. The face is an ideal one, in a small cell with no other defect, and energies are electronic unless they say otherwise. The slab is Al42Ti12, 10.8 Å thick with its lowest 18 atoms held, in a cell of 0.70 nm² by 24.3 Å. Its k-mesh is 3×3 for structures and 4×4 shifted for energies, which are extrapolated from a Gaussian smearing of 0.2 eV, and have a dipole correction. The slab's runs have no spin, and each state was tested for a magnet from one start in rev-vdW-DF2. Against rev-vdW-DF2's, lengths are +1.0% in RPBE, +0.1% in BEEF-vdW, -0.4% in r²SCAN+rVV10. The guest is counted from solid Nb, and the atom that it replaces from solid Ti, which needn't be in equilibrium with this compound.", "search": "One Ti atom was replaced in each of 2 of its planes. At each site, PET-MAD relaxed 32 starts up to 1.5 Å off the site, and DFT the lowest one or two that stayed within 2.4 Å of it and left the other atoms on theirs. Any structure in which whole planes of the film had slid was set aside, even if lower, since these values are for the unfaulted film. The guest may be lower between the atoms, on top of the face, or where a neighbour has filled the site, none of which is sought here, and nor is any barrier.", "known_errors": ["Our check against measurements, mostly quoted ones, had only lone atoms in pure metals, with no halogen and only two on a lattice site. It added the interstitials' zero-point energies. For the deepest H's energy against the enthalpy of solution in the bulk, in 14 cases (H), rev-vdW-DF2 was off by a mean 0.11 eV (24% of their mean size), and by 21% in the changes between them, which met our mark. The first figure is 42% in RPBE, 52% in BEEF-vdW and 23% in r²SCAN+rVV10. For the face's state against the deepest, beside the enthalpy of segregation, in 15 cases (C, S, Si and H), rev-vdW-DF2 was off by a mean 0.29 eV (23% of their mean size), and by 56% in the changes between them, which missed our mark. The first figure is 25% in RPBE, 25% in BEEF-vdW and 30% in r²SCAN+rVV10. Those on a lattice site were off by 0.70 eV (50%) and 0.75 eV (79%), against measurements that we had marked beforehand as weak.", "In random samples, the differences between a case's states and tops moved by a mean 0.01 eV (1% of their mean size) and at most 0.10 eV, in 174 cases, with two more k-points each way in rev-vdW-DF2. Lone atoms' formation energies then moved by a mean 0.01 eV (1% of their mean size) and at most 0.14 eV, in 171 cases. The Bader charges' grid wasn't tested.", "Our DFT code, a second code with its own datasets, differed on the energies between states and tops by a mean 0.02 eV (1% of their mean size) and at most 0.14 eV, in 122 cases, and in r²SCAN+rVV10 by a mean 0.02 eV (1% of their mean size) and at most 0.15 eV, in 122 cases. It didn't repeat the formation energies.", "On lattice sites, a larger slab moved those differences in rev-vdW-DF2 by a mean 0.11 eV (13% of their mean size) and at most 0.53 eV, in 18 cases, and the formation energies by a mean 0.09 eV (5% of their mean size) and at most 0.59 eV, in 20 cases.", "Between the atoms, a larger slab moved those differences in rev-vdW-DF2 by a mean 0.08 eV (4% of their mean size) and at most 0.37 eV, in 9 cases, and the formation energies by a mean 0.05 eV (4% of their mean size) and at most 0.20 eV, in 9 cases.", "With three times the starts, on the same potential, 1 of 119 states and 1 of 15 tops were new or over 0.05 eV lower."], "sites": [{"site_under_the_outermost_atoms_Å": 1.3, "the_guest_lies": "in the site", "formation_energy_eV": {"rev-vdW-DF2": -0.08, "RPBE": -0.15, "BEEF-vdW": -0.13, "r²SCAN+rVV10": -0.17, "range": "0.09 eV, 68% of their mean size", "signs": "agree"}, "energy_over_that_at_4.0_Å_eV": {"rev-vdW-DF2": -0.02, "RPBE": -0.04, "BEEF-vdW": -0.02, "r²SCAN+rVV10": -0.03, "range": "0.02 eV, of values near zero", "signs": "too near zero to tell"}, "in_rev-vdW-DF2": {"move_off_the_site_Å": 0.03, "height_over_the_clean_face's_outermost_atoms_Å": -1.28, "nearest_neighbours_Å": {"Al": [2.71, 2.73, 2.73, 2.83, 2.84, 2.84, 2.84, 2.9, 2.9, 2.9, 2.9]}, "bader_charge_e": -0.27, "largest_move_of_a_film_atom_Å": 0.03, "it_and_its_neighbours_Å": "Nb 0.00 0.00 -1.28; Al 0.00 0.00 -3.99; Al 2.41 1.28 -1.11; Al -2.41 -1.28 -1.11; Al 2.20 -1.26 -0.02; Al -0.20 -2.53 -0.02; Al 0.20 2.53 -0.02; Al -2.20 1.26 -0.02; Al 0.18 2.55 -2.66; Al -2.21 1.28 -2.66; Al 2.21 -1.28 -2.66; Al -0.18 -2.55 -2.66"}}, {"site_under_the_outermost_atoms_Å": 4.0, "the_guest_lies": "in the site", "formation_energy_eV": {"rev-vdW-DF2": -0.06, "RPBE": -0.11, "BEEF-vdW": -0.11, "r²SCAN+rVV10": -0.14, "range": "0.08 eV, 76% of their mean size", "signs": "agree"}, "in_rev-vdW-DF2": {"move_off_the_site_Å": 0.0, "height_over_the_clean_face's_outermost_atoms_Å": -4.03, "nearest_neighbours_Å": {"Al": [2.71, 2.72, 2.72, 2.87, 2.87, 2.87, 2.87, 2.9, 2.9, 2.9, 2.9, 2.91]}, "bader_charge_e": -0.4, "largest_move_of_a_film_atom_Å": 0.01, "it_and_its_neighbours_Å": "Nb 0.00 0.00 -4.03; Al 0.00 0.00 -6.74; Al 2.40 1.27 -3.97; Al -2.40 -1.27 -3.97; Al -0.19 -2.54 -5.35; Al -2.21 1.28 -5.35; Al 0.19 2.54 -5.35; Al 2.21 -1.28 -5.35; Al -0.19 -2.54 -2.65; Al -2.21 1.27 -2.65; Al 0.19 2.54 -2.65; Al 2.21 -1.27 -2.65; Al 0.00 0.00 -1.12"}}], "run_times": ["rev-vdW-DF2 single points on a crystal at several volumes in VASP, 3 runs (1 to 4 atoms): 382 to 546 s each on 16 vCPUs (AMD EPYC).", "RPBE single points on a crystal at several volumes in VASP, 3 runs (1 to 4 atoms): 25 to 63 s each on 16 vCPUs (AMD EPYC, Intel Xeon).", "BEEF-vdW single points on a crystal at several volumes in VASP, 3 runs (1 to 4 atoms): 380 to 553 s each on 16 vCPUs (AMD EPYC).", "r²SCAN+rVV10 single points on a crystal at several volumes in VASP, 3 runs (1 to 4 atoms): 96 to 242 s each on 16 vCPUs (AMD EPYC).", "a search with the learned potential PET-MAD, 3 runs (54 atoms): 29 to 59 s each on 16 vCPUs (AMD EPYC).", "rev-vdW-DF2 relaxation of a slab in VASP, with the learned potential PET-MAD choosing the steps, 4 runs (54 atoms): 550 to 801 s each on 16 vCPUs (AMD EPYC).", "rev-vdW-DF2 single point on a slab in VASP, with Bader's charges by critic2, 3 runs (54 atoms): 479 to 1,061 s each on 16 vCPUs (AMD EPYC).", "RPBE, BEEF-vdW and r²SCAN+rVV10 single points on a slab in VASP, 3 runs (54 atoms): 2,140 to 2,500 s each on 16 vCPUs (AMD EPYC).", "rev-vdW-DF2 test for spin in VASP, 3 runs (54 atoms): 953 to 1,586 s each on 16 vCPUs (AMD EPYC, Intel Xeon)."]}